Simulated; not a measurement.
{"material": "amorphous Al₇₆Zr₁₉Ti₅ oxide", "nominal_atomic_percent": {"Al": 29.01, "O": 61.83, "Ti": 1.91, "Zr": 7.25}, "how_its_cells_were_made": "The learned potential PET-MAD-S 1.6 cooled 6 melts of about 99 atoms (starting temperature 3000 to 3200 K) at 66 to 70 K/ps, with its pressure corrected to DFT's, to 45% of their starting temperature, and then to 300 K in a few ps. VASP, in r²SCAN+rVV10 without spin, then relaxed each glass's atoms and volume at 0 K. Springs kept the hot anions from pairing. So fast a quench leaves more disorder than a real glass has, and the composition may really crystallise or unmix.", "cell": "Number 1 of 6. One cell's values scatter about the glass's.", "atoms_in_the_cell": {"Al": 28, "O": 60, "Ti": 2, "Zr": 7}, "structure": {"method": "A learned potential's quench, last relaxed in r²SCAN+rVV10 by our DFT code.", "cubic_cell_side_angstrom": 10.337, "positions_angstrom": {"Al": [[1.63, 0.57, 1.15], [4.5, 2.98, 7.29], [3.69, 0.13, 6.68], [6.34, 3.19, 9.56], [1.32, 4.41, 2.94], [6.02, 2.78, 4.24], [4.29, 7.42, 5.47], [9.03, 3.42, 8.01], [8.75, 0.85, 1.02], [9.34, 6.15, 6.81], [8.53, 7.45, 4.75], [3.02, 2.4, 10.11], [6.81, 7.89, 0.25], [6.56, 6.52, 7.66], [0.07, 3.42, 0.33], [3.3, 9.9, 4.01], [1.42, 7.32, 4.6], [6.63, 1.46, 6.42], [0.97, 9.28, 6.84], [4.75, 4.11, 1.93], [2.72, 8.78, 9.35], [3.35, 5.54, 7.0], [1.43, 1.94, 7.48], [8.78, 0.81, 8.1], [8.87, 5.83, 9.61], [7.65, 0.12, 3.89], [2.72, 2.76, 4.99], [6.43, 6.38, 3.19]], "O": [[10.0, 8.3, 3.15], [6.07, 7.09, 1.62], [10.07, 3.76, 3.33], [1.13, 2.51, 5.78], [8.19, 6.24, 3.41], [1.31, 2.18, 0.35], [1.04, 4.68, 1.21], [3.43, 1.14, 5.07], [3.81, 5.8, 1.98], [4.55, 9.61, 2.72], [1.05, 6.09, 3.36], [4.99, 1.19, 7.3], [2.73, 5.62, 8.62], [2.75, 8.07, 3.42], [1.99, 0.33, 7.14], [8.38, 1.99, 6.51], [9.44, 4.4, 6.55], [6.36, 3.88, 0.87], [9.9, 4.35, 9.27], [7.77, 3.03, 3.99], [9.62, 6.87, 8.37], [3.4, 0.93, 0.71], [10.14, 7.04, 5.52], [9.37, 0.74, 4.28], [2.87, 2.47, 8.36], [5.12, 7.15, 3.98], [10.21, 2.01, 8.21], [0.8, 7.11, 0.36], [9.79, 9.68, 7.58], [8.58, 7.63, 0.29], [10.23, 0.24, 1.74], [3.98, 9.46, 8.33], [1.98, 0.26, 2.94], [1.22, 9.13, 5.09], [2.68, 3.57, 3.48], [8.98, 2.6, 1.04], [8.77, 0.03, 9.79], [7.43, 0.62, 2.18], [4.95, 6.45, 6.84], [7.63, 8.81, 4.32], [1.54, 8.22, 8.14], [5.69, 1.51, 9.99], [3.43, 7.76, 0.35], [6.06, 9.46, 0.44], [7.48, 5.34, 8.64], [4.02, 9.14, 5.56], [5.08, 2.43, 2.75], [7.77, 2.5, 8.82], [6.43, 7.87, 8.84], [7.73, 6.74, 6.27], [7.22, 0.09, 7.49], [6.0, 4.65, 3.22], [1.45, 9.7, 10.18], [6.41, 0.99, 4.72], [3.36, 3.91, 6.25], [5.81, 3.07, 5.96], [3.6, 3.85, 0.55], [5.18, 3.92, 8.53], [8.83, 5.29, 1.01], [2.68, 6.63, 5.72]], "Ti": [[0.29, 9.98, 3.51], [4.11, 7.65, 2.25]], "Zr": [[10.02, 6.68, 1.93], [7.92, 3.97, 2.22], [2.6, 5.78, 0.2], [5.31, 0.74, 1.57], [5.83, 10.05, 8.85], [9.53, 2.84, 5.06], [10.1, 8.65, 9.41]]}}, "density": {"method": "The volume that VASP's r²SCAN+rVV10 gave after the learned potential's quench.", "known_error": "It was 4% from the measured density (root mean square) in 45 oxide glasses and dense films.", "g_per_cm3": 3.68}, "thermal_conductivity": {"method": "Calculated by the harmonic theory of Allen and Feldman, in r²SCAN+rVV10 without spin, by our plane-wave PAW DFT code. That relaxed the cell's atoms again at its volume, to 0.003 eV/Å, and found its force constants by perturbation theory, at 500 eV and Γ. They were interpolated to 4×4×4 wavevectors, with the long-ranged forces of the Born charges. A mode's diffusivity sums its couplings to the others by the heat flux, and we gave that sum's delta function a Gaussian's standard deviation of 1.5 meV, which is four spacings of the lower half of the modes. The modes have Bose–Einstein statistics, and the structure is frozen at every temperature. Anharmonicity, the long free paths of sound waves, any electrons' heat and a film's interfaces are left out.", "known_error": "It usually reads low, and it failed its check on films. For about 55 bulk oxide glasses at room temperature, it gave a median 0.8 of the measured value, and 0.65 to 1.1 for eight in ten. About a quarter of those were measured as diffusivities, which we multiplied by our own heat capacities. For 19 oxide and nitride films the median was 0.8 too, but that range was 0.5 to 1.6, and it predicted the changes between one laboratory's films no better than assuming none. In–Zn and In–Ga–Zn oxides read 0.45 to 0.75, and no oxide of Hf or Zr could be checked. Other temperatures are nearly unchecked, and the cold values can be much lower still, as Si₃N₄'s was at 100 K.", "at_300_k_w_per_m_k": 1.27, "along_x_y_and_z_at_300_k_w_per_m_k": [1.24, 1.21, 1.35], "by_temperature_w_per_m_k": {"100 K": 0.514, "150 K": 0.787, "200 K": 0.995, "250 K": 1.15, "300 K": 1.27, "400 K": 1.41, "500 K": 1.5, "600 K": 1.55}}, "dielectric_response": {"method": "Perturbation theory in r²SCAN+rVV10 by our DFT code, on a shifted 2×2×2 mesh, with the ions' part from the harmonic modes at Γ. One soft mode can dominate that part in a cell.", "known_error": "These weren't themselves checked against measurements. In 356 oxide cells both constants were a median 2% above those of a method in VASP, whose static constant erred by about 25% against measured oxides. That one was 1.6 to 1.8 times too high for five of nine films with much La or Zr, and only 0.4 to 0.6 of the four highest measured constants, those of Nb₂O₅, SrTa₂O₆, LaLuO₃ and a bismuth borate.", "electronic_dielectric_constant": 3.3, "static_dielectric_constant": 14.1, "mean_born_charges_e": {"Al": 2.87, "O": -2.03, "Ti": 4.42, "Zr": 4.66}}, "run_times": ["r²SCAN+rVV10 relaxation, perturbation theory with a field and Allen–Feldman sums in our DFT code (97 atoms): 346 s on 16 vCPUs (AMD EPYC)."]}